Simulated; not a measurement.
{"formula": "RhSbSe", "space_group": "P2_13", "property": "lattice thermal conductivity", "of": {"temperature_K": 300}, "method": {"name": "the phonons' Boltzmann equation with three-phonon, four-phonon and isotope scattering, and wave-like tunnelling between branches, on forces from r²SCAN", "program": "The DFT code, phono3py 4.13 and FourPhonon 1.3, with our own scripts for the force constants", "known_error": "In our test of r²SCAN near 300 K on 44 crystals that are bonded in three dimensions, it lay typically 13% above single crystals' measured values and 50% above polycrystals', and one in ten was off by a factor of 2."}, "notes": ["The crystal is taken as perfectly ordered, and any mixing of its elements on one kind of site, as in a solid solution, would usually lower the conductivity, and greatly if their masses differ widely.", "The conductivity is a mean over directions, for the perfect lattice as it is at 0 K, whether or not that survives to this temperature.", "The force constants were fitted to the forces in 90 randomly displaced supercells, with Born charges found by perturbation theory with r²SCAN.", "The strongest bonds set the cubic forces' share, which says little of a loosely held atom.", "The carriers' medians are weighted by the heat that each mode carries, and that of the free path needn't be the product of the other two. These medians follow whichever modes still carry the heat, so more scattering can raise them.", "Branches are counted from the lowest at each wavevector.", "The phonons' mesh has 729 wavevectors, and a listed mode's share of the heat is that of all its equivalent wavevectors together. The modes nearest Γ also stand for the longer waves that the mesh misses, so their shares, and those of the lowest frequencies, depend on the mesh.", "Tunnelling between branches is in the conductivity, and is left out of the shares of the heat and of the medians.", "The grains' walls are taken to scatter every phonon.", "Wavevectors q are in the reciprocal axes of the conventional cell.", "The values leave out spin–orbit coupling."], "caution": "The crystal's structure or ground state is in some doubt; see the notes after the results.", "structure": {"cell": {"a": 6.224}, "sites": [["Rh", "4a", 0.2539, 0.2539, 0.2539], ["Sb", "4a", 0.6271, 0.6271, 0.6271], ["Se", "4a", 0.8713, 0.8713, 0.8713]], "relaxed_in": "r²SCAN", "starting_structure": "a calculated one from the Materials Project"}, "values": {"conductivity_W_per_m_K": 16, "isotopically_pure_conductivity_W_per_m_K": 17, "conductivity_in_100_nm_grains_W_per_m_K": 8.5, "frequency_below_which_heat_is_carried_in_100_nm_grains_cm-1": {"50%": 83, "90%": 179}, "percent_of_heat_by_the_lowest_three_branches_in_100_nm_grains": 58, "lattice_thermal_diffusivity_mm2_per_s": 8.3, "isochoric_heat_capacity_MJ_per_m3_K": 1.94, "heat_carriers": {"median_free_path_nm": 87, "median_speed_km_per_s": 2.6, "median_lifetime_ps": 31, "percent_of_heat_capacity_that_carries_half_the_heat": 2.1}, "frequency_below_which_heat_is_carried_cm-1": {"50%": 67, "90%": 148}, "percent_of_heat_by_frequency_cm-1": {"0 to 20": 5, "20 to 40": 15, "40 to 60": 21, "60 to 80": 24, "80 to 100": 13, "100 to 120": 6, "120 to 140": 5, "140 to 160": 3, "160 to 180": 3, "180 to 200": 4, "over 200": 2}, "percent_of_heat_by_branch": {"1": 27, "2": 25, "3": 21, "4": 5, "5": 3, "6": 1, "7 to 36": 18}, "modes_that_carry_the_most_heat": [{"branch": 3, "at": "q = (1/9, 0, 0)", "equivalent_wavevectors": 6, "frequency_cm-1": 32, "speed_km_per_s": 5.3, "lifetime_ps": 96, "percent_of_heat": 4.4}, {"branch": 3, "at": "q = (1/9, 1/9, 0)", "equivalent_wavevectors": 12, "frequency_cm-1": 42, "speed_km_per_s": 4.9, "lifetime_ps": 54, "percent_of_heat": 3.6}, {"branch": 1, "at": "q = (1/9, 1/9, 0)", "equivalent_wavevectors": 12, "frequency_cm-1": 23, "speed_km_per_s": 2.8, "lifetime_ps": 130, "percent_of_heat": 2.8}, {"branch": 2, "at": "q = (1/9, 1/9, 0)", "equivalent_wavevectors": 12, "frequency_cm-1": 28, "speed_km_per_s": 3.2, "lifetime_ps": 92, "percent_of_heat": 2.7}, {"branch": 3, "at": "q = (2/9, 1/9, 1/9)", "equivalent_wavevectors": 24, "frequency_cm-1": 71, "speed_km_per_s": 4.3, "lifetime_ps": 31, "percent_of_heat": 2.5}, {"branch": 2, "at": "q = (1/9, 0, 0)", "equivalent_wavevectors": 6, "frequency_cm-1": 16, "speed_km_per_s": 2.7, "lifetime_ps": 200, "percent_of_heat": 2.5}, {"branch": 1, "at": "q = (1/9, 0, 0)", "equivalent_wavevectors": 6, "frequency_cm-1": 16, "speed_km_per_s": 2.7, "lifetime_ps": 190, "percent_of_heat": 2.3}, {"branch": 2, "at": "q = (2/9, 1/9, 1/9)", "equivalent_wavevectors": 24, "frequency_cm-1": 45, "speed_km_per_s": 3.0, "lifetime_ps": 47, "percent_of_heat": 1.7}], "heat_capacity_weighted_anharmonic_linewidth_percent_of_frequency": 0.25, "cubic_forces_at_classical_thermal_displacements_percent_of_harmonic": 13, "four_phonon_percent_of_heat_carrying_phonons_scattering": 4, "tunnelling_percent_of_conductivity": 1}, "ground_state": {"method": "r²SCAN", "program": "dft", "energy_above_hull_meV_per_atom": 0, "magnetic_order": "none"}, "notes_on_the_results": {"notes": ["The conductivity would be 5% higher without four-phonon scattering, and 3% lower in the relaxation-time approximation.", "Our own correction for the longest sound waves, which phono3py's mesh samples poorly, gives 9% of the conductivity.", "By the fitted force constants, the lowest optical mode at Γ is 103 cm⁻¹, with 63% of its kinetic energy on Sb, 23% on Se and 14% on Rh; and the lowest mode of the waves that double the cell, at X, is 69 cm⁻¹, moving the atoms mostly across the wavevector, with 46% of its kinetic energy on Sb, 30% on Rh and 24% on Se.", "A separate calculation of its harmonic spectrum, by frozen waves, found no imaginary mode at its own wavevectors.", "The remaining notes are on the crystal's structure and ground state.", "Without spin–orbit coupling, a narrow gap in r²SCAN of a compound of Sb, Te, Hg or Tl can be too wide as well as too narrow."]}, "run_times": {"this_property": ["Drawing of randomly displaced supercells: 1 s on 4 vCPUs (Intel Xeon).", "r²SCAN single point, 82 runs: from 11 s (36 atoms, 12 k-points) to 51 s (60 atoms, 18 k-points) on 16 vCPUs (AMD EPYC), summing to 29 min.", "r²SCAN single point, 12 runs (36 atoms): from 22 s to 35 s (both of those: 2×2×2 k-mesh) on 4 vCPUs (AMD EPYC), summing to 5.5 min.", "r²SCAN DFPT permittivity and Born charges with their ground state (12 atoms, 5×5×5 k-mesh, further k-points of its own for the field's response): 32 s on 16 vCPUs (AMD EPYC).", "phono3py and FourPhonon, phonon Boltzmann transport with three-phonon scattering and randomly sampled four-phonon processes, after a fit of force constants to given forces (12 atoms, 729 three-phonon q-points): 1.7 min on 16 vCPUs (AMD EPYC).", "Together these used 8.8 vCPU-hours."]}}